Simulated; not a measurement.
{"formula": "MgPd2", "space_group": "Pnma", "property": "phonon spectrum", "method": {"name": "harmonic phonons by finite displacements in r²SCAN", "program": "The DFT code for the forces and phonopy 4.13 for the interpolation, with our own scripts for the force constants and sums", "known_error": "In our tests on crystals that r²SCAN makes metals without moments, the entropy at 298 K was typically 2% from the measured one and at worst 13% too low (13 crystals), the highest optical frequency at Γ, without any longitudinal shift, typically 4% and at worst 14% (14), and the zone's boundary wasn't tested."}, "notes": ["The force constants are from frozen waves at 10 distinct wavevectors, on a superlattice that is at least 10 Å across.", "The electrons are smeared by 0.15 eV, which weakens any anomaly that comes from the Fermi surface.", "The sums over the modes are given whether or not the crystal survives to each temperature, and leave out anharmonicity, thermal expansion and the electrons' part.", "The k-points can move a metal's low modes far: in our tests a denser mesh raised one by half in one metal, and made a large imaginary one real in another.", "An instability that the Fermi surface causes between the calculated wavevectors could be missed, as could a weak one to a uniform strain.", "The Debye temperature is that of a Debye spectrum with the same mean frequency, and can lie far from the usual one, which rests on the sound waves.", "The dispersion's lines are in the reciprocal axes of the conventional cell, and run from Γ up to the wave that doubles the primitive cell. A point with * is interpolated, which is least sure for the lowest branches, and can make a real mode imaginary.", "Wavevectors q are in the reciprocal axes of the conventional cell."], "values": {"has_imaginary_modes": false, "highest_frequency_cm-1": 290, "optical_frequencies_at_gamma_cm-1": [54, 67, 82, 88, 99, 99, 100, 109, 121, 124, 127, 127, 129, 129, 142, 143, 147, 152, 159, 185, 189, 228, 229, 254, 262, 264, 265, 275, 278, 282, 284, 285, 286], "frequencies_at_zone_boundary_cm-1": {"q = (0, 0, 1/2)": [31, 31, 55, 55, 81, 81, 94, 94, 107, 107, 121, 121, 121, 121, 125, 125, 131, 131, 138, 138, 152, 152, 188, 188, 229, 229, 259, 259, 265, 265, 276, 276, 285, 285, 286, 286], "q = (1/2, 0, 0)": [44, 44, 75, 75, 100, 100, 101, 101, 113, 113, 116, 116, 121, 121, 140, 140, 148, 148, 149, 149, 153, 153, 162, 162, 228, 228, 264, 264, 264, 264, 277, 277, 285, 285, 286, 286], "q = (0, 1/2, 0)": [68, 68, 73, 73, 86, 86, 92, 92, 96, 96, 97, 97, 106, 106, 119, 119, 131, 131, 147, 147, 155, 155, 183, 183, 233, 233, 241, 241, 278, 278, 280, 280, 283, 283, 289, 289], "q = (0, 1/2, 1/2)": [69, 69, 83, 83, 84, 84, 96, 96, 102, 102, 102, 102, 106, 106, 124, 124, 132, 132, 139, 139, 146, 146, 181, 181, 235, 235, 239, 239, 278, 278, 278, 278, 285, 285, 290, 290], "q = (1/2, 0, 1/2)": [79, 79, 84, 84, 87, 87, 101, 101, 113, 113, 113, 113, 128, 128, 140, 140, 142, 142, 146, 146, 155, 155, 156, 156, 229, 229, 262, 262, 265, 265, 277, 277, 285, 285, 286, 286], "q = (1/2, 1/2, 0)": [82, 82, 82, 82, 92, 92, 92, 92, 105, 105, 105, 105, 129, 129, 129, 129, 144, 144, 144, 144, 161, 161, 161, 161, 238, 238, 238, 238, 279, 279, 279, 279, 286, 286, 286, 286], "q = (1/2, 1/2, 1/2)": [82, 82, 82, 82, 96, 96, 96, 96, 114, 114, 114, 114, 128, 128, 128, 128, 143, 143, 143, 143, 154, 154, 154, 154, 238, 238, 238, 238, 278, 278, 278, 278, 286, 286, 286, 286]}, "dispersion_cm-1": {"(ζ, 0, 0)": {"ζ = 0": [0, 0, 0, 54, 67, 82, 88, 99, 99, 100, 109, 121, 124, 127, 127, 129, 129, 142, 143, 147, 152, 159, 185, 189, 228, 229, 254, 262, 264, 265, 275, 278, 282, 284, 285, 286], "ζ = 1/4*": [22, 39, 65, 73, 85, 85, 98, 100, 100, 106, 109, 121, 123, 124, 124, 127, 142, 144, 146, 148, 155, 158, 176, 179, 228, 229, 258, 264, 264, 265, 276, 278, 284, 285, 285, 286], "ζ = 1/2": [44, 44, 75, 75, 100, 100, 101, 101, 113, 113, 116, 116, 121, 121, 140, 140, 148, 148, 149, 149, 153, 153, 162, 162, 228, 228, 264, 264, 264, 264, 277, 277, 285, 285, 286, 286]}, "(0, ζ, 0)": {"ζ = 0": [0, 0, 0, 54, 67, 82, 88, 99, 99, 100, 109, 121, 124, 127, 127, 129, 129, 142, 143, 147, 152, 159, 185, 189, 228, 229, 254, 262, 264, 265, 275, 278, 282, 284, 285, 286], "ζ = 1/4*": [49, 51, 59, 69, 73, 81, 83, 87, 95, 99, 104, 114, 114, 115, 124, 126, 130, 135, 148, 152, 152, 156, 178, 191, 229, 231, 245, 253, 275, 276, 277, 279, 280, 283, 286, 289], "ζ = 1/2": [68, 68, 73, 73, 86, 86, 92, 92, 96, 96, 97, 97, 106, 106, 119, 119, 131, 131, 147, 147, 155, 155, 183, 183, 233, 233, 241, 241, 278, 278, 280, 280, 283, 283, 289, 289]}, "(0, 0, ζ)": {"ζ = 0": [0, 0, 0, 54, 67, 82, 88, 99, 99, 100, 109, 121, 124, 127, 127, 129, 129, 142, 143, 147, 152, 159, 185, 189, 228, 229, 254, 262, 264, 265, 275, 278, 282, 284, 285, 286], "ζ = 1/4*": [16, 28, 40, 53, 76, 80, 87, 97, 99, 110, 113, 120, 123, 125, 128, 128, 133, 137, 141, 142, 150, 157, 186, 189, 228, 229, 255, 261, 265, 265, 275, 277, 283, 285, 285, 286], "ζ = 1/2": [31, 31, 55, 55, 81, 81, 94, 94, 107, 107, 121, 121, 121, 121, 125, 125, 131, 131, 138, 138, 152, 152, 188, 188, 229, 229, 259, 259, 265, 265, 276, 276, 285, 285, 286, 286]}}, "density_of_states": {"bin_width_cm-1": 20, "percent_of_modes": [0, 1, 2, 6, 12, 14, 14, 12, 3, 2, 0, 6, 5, 11, 11]}, "mean_frequency_cm-1": 166, "mean_frequency_by_element_cm-1": {"Mg": 251, "Pd": 124}, "debye_temperature_of_the_mean_frequency_K": 319, "widest_gap_cm-1": 37, "branch_groups": [{"branches": 24, "range_cm-1": [0, 191], "kinetic_energy_percent": {"Pd": 95}}, {"branches": 12, "range_cm-1": [228, 290], "kinetic_energy_percent": {"Mg": 90, "Pd": 10}}], "zero_point_energy_meV_per_atom": 30.9, "vibrational_free_energy_meV_per_atom": {"50 K": 30, "100 K": 26, "200 K": 7, "298 K": -23, "600 K": -159, "1000 K": -399}, "vibrational_entropy_J_per_K_mol_atoms": {"50 K": 3.6, "100 K": 11.7, "200 K": 25.0, "298 K": 34.1, "600 K": 51.0, "1000 K": 63.6}, "isochoric_heat_capacity_J_per_K_mol_atoms": {"50 K": 7.6, "100 K": 15.9, "200 K": 21.8, "298 K": 23.4, "600 K": 24.5, "1000 K": 24.8}, "isochoric_specific_heat_at_298_K_J_per_g_K": 0.296, "mean_on_site_force_constant_N_per_m": {"Mg": 94, "Pd": 110}, "rms_displacement_along_one_axis_at_298_K_Å": {"Mg": 0.093, "Pd": 0.085}, "rms_displacement_along_one_axis_at_0_K_Å": {"Mg": 0.056, "Pd": 0.038}, "rms_displacement_by_axis_at_298_K_Å": {"Mg": {"a": 0.095, "b": 0.089, "c": 0.093}, "Pd": {"a": 0.086, "b": 0.083, "c": 0.087}}}, "structure": {"cell": {"a": 5.47, "b": 4.146, "c": 8.089}, "sites": [["Mg", "4c", 0.1664, 0.25, 0.0979], ["Pd", "4c", 0.0694, 0.25, 0.7643], ["Pd", "4c", 0.1571, 0.25, 0.4272]], "relaxed_in": "r²SCAN", "starting_structure": "a calculated one from the Materials Project"}, "ground_state": {"method": "r²SCAN", "program": "dft", "energy_above_hull_meV_per_atom": 0, "magnetic_order": "none"}, "notes_on_the_results": {"notes": ["The zone's boundary is listed only where a wave doubles the cell. The softest mode there has 91% of its kinetic energy on Pd, and moves the atoms mostly along a."]}, "run_times": {"this_property": ["r²SCAN single point, 69 runs: from 17 s (12 atoms, 720 k-points) to 6.2 min (48 atoms, 180 k-points) on 16 vCPUs, summing to 2.6 h.", "phonopy, phonon spectrum and thermal properties from given force constants (12 atoms): 2 s on 4 vCPUs (Intel Xeon).", "phonopy, phonon density of states from given force constants (12 atoms): 2 s on 4 vCPUs (Intel Xeon).", "phonopy, phonon dispersion from given force constants (12 atoms): 1 s on 4 vCPUs (Intel Xeon).", "Together these used 42 vCPU-hours."]}}